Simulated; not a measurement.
{"title": "The residual resistivity of ZrN (rock salt) with Al on sites of Zr, 5.8 for each 100 of all its sites, which is 12% of its Zr sites", "composition, at.%": {"Zr": 44.2, "N": 50.0, "Al": 5.8}, "the perfect crystal": "ZrN (rock salt), Fm-3m (225)", "series": ["The residual resistivity of ZrN (rock salt) with Al on sites of Zr", "The residual resistivity of ZrN (rock salt) with defects, about 6 for each 100 of all the crystal's sites", "The residual resistivity of nitrides with Al on sites of the other element, about 6 for each 100 of all the crystal's sites"], "method": "The Kubo–Greenwood formula, summed by our own script on the levels and velocities of plane-wave PAW DFT in VASP 6.6.1, in r²SCAN, PBEsol and LDA, all on structures that PBEsol relaxed at 520 eV on 2×2×2 k-points. Each method has one self-consistent run on each cell, on 8 other inequivalent k-points, at 400 eV, with a Gaussian smearing of 0.1 eV and the PBE PAW datasets N, Al and Zr_sv. The runs have no spin, and no moments were tried. A periodic cell conducts perfectly by itself, so each one's conductivity, as a mean over directions, was summed with an added scattering rate η of 0.1 to 0.5 eV (a Lorentzian's half width), and fitted to 1/(ρ + aη) + cη. The result is the cells' mean ρ, and the extrapolation is our own. The atoms are at rest, so it leaves out phonons, as well as grain boundaries, surfaces, spin–orbit coupling and localisation beyond the cell.", "structures found by": "Three supercells of different shapes each had 104 Zr and 104 N sites. In each, 12 random Zr atoms were replaced by Al. Each cell was shaken and relaxed on the learned potential PET-MAD, and PBEsol then relaxed its atoms and its cell. The disorder is frozen in, and wasn't annealed. We didn't calculate whether the crystal would hold so much, or would hold it in this form, so a real film may instead have other defects, clusters or a second phase.", "our tests": "We compared about 680 of our results with about 3 defects for each 100 sites, in PBEsol, with the dilute limit by another method and program, which they needn't match exactly. In hosts with ample carriers, about 530 defects with no spin gave a median of 0.99 times that limit, with four fifths between 0.78 and 1.22 times, and all between 0.3 and 2.5. Another 70 weak scatterers, whose limit is under 5 µΩ·cm, gave 0.8 to 2.3 times, and 34 that were run with spin 0.2 to 1.9. In semimetals and other hosts with few carriers, 46 gave 0.1 to 3.3 times. That leaves out the cases that we call unresolved and ten whose guests lay in another place, and no larger amount was compared. The functionals share these errors, so their spread is no bound on them.", "lab check": "This method narrowly passed its lab check on crystals. r²SCAN (or PBEsol, for three with moments) was off by a factor of 1.32 on average, where our limit for passing is 1.35, against the measured residual resistivities of 21 crystals with 2 to 26% of vacancies or solutes. It gave 0.6 to 1.3 times the measured value, but 3.5 times for one nitride whose perfect crystal is unstable. It put in the right order all ten pairs that differ only in amount, and whose measured values differ by over 20%. None had interstitials or exchanged atoms, and none was of NiAl, TiN, Ru, Mo, Rh or Ir.", "results": {"r²SCAN": {"the residual resistivity, in µΩ·cm": 27.5, "the same from each cell alone, µΩ·cm": [33.8, 23.4, 25.3], "the same from η of 0.2 to 0.6 eV, µΩ·cm": 29.9, "the same for the perfect crystal, which should give zero, µΩ·cm": 0.1, "states at the Fermi level, per eV and atom": 0.29, "the perfect crystal's states there": 0.31}, "PBEsol": {"the residual resistivity, in µΩ·cm": 26.7, "the same from each cell alone, µΩ·cm": [33.2, 22.2, 24.6], "the same from η of 0.2 to 0.6 eV, µΩ·cm": 29.0, "the same for the perfect crystal, which should give zero, µΩ·cm": 0.1, "states at the Fermi level, per eV and atom": 0.31, "the perfect crystal's states there": 0.32}, "LDA": {"the residual resistivity, in µΩ·cm": 26.6, "the same from each cell alone, µΩ·cm": [33.1, 22.2, 24.6], "the same from η of 0.2 to 0.6 eV, µΩ·cm": 28.9, "the same for the perfect crystal, which should give zero, µΩ·cm": 0.1, "states at the Fermi level, per eV and atom": 0.31, "the perfect crystal's states there": 0.32}}, "the methods' range, as % of their mean": 3, "the resistivity over the number of defects for each 100 of all the sites, µΩ·cm": {"r²SCAN": 4.8, "PBEsol": 4.6, "LDA": 4.6}, "each element's rough share of the states at the Fermi level within the atoms' spheres, in r²SCAN, %": {"Zr": 82, "N": 18, "Al": 0}, "the relaxed cells, in PBEsol": {"density, g/cm³": 7.07, "the perfect crystal's density, g/cm³": 7.4, "swelling over the perfect crystal with as many sites, % by volume (unsure by 0.5 points or more)": -2.7, "the largest principal strain of any cell against the perfect crystal, at equal volumes, % (unsure by up to 2 points)": 0.3, "rms move of the atoms from their sites, Å": 0.08, "shortest and typical distance from an atom of the first element to the nearest of the second, Å": {"Al–Al": [3.01, 3.09], "Al–Zr": [3.06, 3.14], "Al–N": [2.01, 2.09], "Zr–Zr": [3.14, 3.17], "Zr–N": [2.23, 2.25], "N–N": [2.82, 3.06]}}, "the first cell": {"vectors, Å": [[6.774, -9.039, 6.771], [-11.278, -6.767, 0.004], [4.518, -6.772, -11.279]], "atoms, Å": [["N", -2.24, -18.06, -4.51], ["N", 4.53, -18.06, -2.38], ["N", 6.91, -15.81, -2.26], ["N", 9.04, -13.69, -2.26], ["N", 0.01, -18.06, -2.24], ["N", 2.27, -11.28, -6.77], ["N", 4.51, -9.04, -6.77], ["N", -4.51, -13.54, -6.77], ["N", 0.02, -15.8, -4.51], ["N", 2.27, -13.55, -4.5], ["N", 4.52, -11.29, -4.5], ["N", -4.51, -15.8, -4.51], ["N", 2.27, -15.8, -2.25], ["N", 4.51, -13.56, -2.26], ["N", 6.77, -11.29, -2.26], ["N", -2.24, -15.66, -2.25], ["N", -4.51, -9.02, -6.56], ["N", 4.51, -15.82, 0.03], ["N", 6.76, -13.56, 0.01], ["N", -2.24, -18.05, 0.01], ["N", -2.25, -11.28, -6.73], ["N", -0.01, -9.03, -6.6], ["N", 2.25, -6.77, -6.91], ["N", -6.77, -11.27, -6.75], ["N", -2.26, -13.52, -4.33], ["N", -0.02, -11.14, -4.49], ["N", 2.11, -9.03, -4.49], ["N", 4.5, -6.77, -4.49], ["N", -4.5, -11.14, -4.49], ["N", -0.14, -13.53, -2.25], ["N", 2.24, -11.29, -2.24], ["N", 4.5, -9.03, -2.25], ["N", -4.37, -13.52, -2.25], ["N", 0.01, -15.8, 0.02], ["N", 2.26, -13.55, 0.18], ["N", 4.51, -11.29, 0.01], ["N", -4.5, -15.8, 0.01], ["N", -4.51, -6.81, -4.5], ["N", 4.36, -13.56, 2.27], ["N", 6.77, -11.29, 2.26], ["N", -2.24, -15.8, 2.26], ["N", -2.29, -9.03, -4.37], ["N", -0.01, -6.91, -4.51], ["N", 2.26, -4.51, -4.5], ["N", -6.64, -9.02, -4.37], ["N", -2.25, -11.27, -2.16], ["N", -0.13, -9.04, -2.4], ["N", 2.25, -6.78, -2.25], ["N", -6.75, -11.14, -2.25], ["N", -2.25, -13.42, -0.14], ["N", -0.13, -11.29, 0.0], ["N", 2.27, -9.04, 0.2], ["N", 4.52, -6.77, 0.0], ["N", -4.37, -11.28, -0.02], ["N", 0.16, -13.55, 2.26], ["N", 2.26, -11.35, 2.27], ["N", 4.38, -9.04, 2.36], ["N", -4.5, -13.54, 2.25], ["N", -6.76, -6.91, -2.26], ["N", 2.27, -13.56, 4.35], ["N", 4.52, -11.15, 4.52], ["N", 6.61, -9.04, 4.5], ["N", -4.51, -9.02, -2.38], ["N", -2.27, -6.92, -2.25], ["N", 0.01, -4.52, -2.26], ["N", -8.87, -9.03, -2.26], ["N", -2.25, -9.15, -0.18], ["N", 0.01, -6.79, 0.0], ["N", 2.26, -4.52, 0.17], ["N", -6.75, -9.03, -0.16], ["N", -2.24, -11.29, 2.09], ["N", 0.2, -9.05, 2.26], ["N", 2.27, -6.83, 2.26], ["N", -6.91, -11.29, 2.25], ["N", -2.25, -13.55, 4.5], ["N", 0.02, -11.29, 4.66], ["N", 2.39, -9.05, 4.37], ["N", 4.52, -6.94, 4.51], ["N", 0.03, -18.07, -6.78], ["N", -6.76, -4.38, 0.0], ["N", 6.65, -18.07, -4.5], ["N", 9.02, -15.82, -4.45], ["N", 0.01, -20.32, -4.51], ["N", -4.51, -6.78, -0.01], ["N", -2.25, -4.51, 0.01], ["N", 0.0, -2.26, 0.0], ["N", -9.03, -6.77, 0.01], ["N", -4.49, -9.03, 2.23], ["N", -2.24, -6.78, 2.25], ["N", 0.15, -4.53, 2.25], ["N", -4.5, -15.92, -9.03], ["N", 2.29, -15.81, -6.78], ["N", 4.53, -13.56, -6.77], ["N", 6.78, -11.3, -6.94], ["N", -2.24, -15.8, -6.78], ["N", 2.41, -18.07, -4.51], ["N", 4.54, -15.94, -4.5], ["N", 6.78, -13.56, -4.51], ["N", -2.24, -13.55, -9.02], ["N", 0.01, -11.28, -9.02], ["N", 2.25, -8.89, -9.02], ["N", 4.37, -6.77, -9.03], ["N", -4.51, -11.29, -9.02], ["N", 0.02, -13.54, -6.77], ["Al", 4.53, -18.07, -4.51], ["Al", 2.26, -6.77, -9.0], ["Al", 0.01, -9.03, -4.46], ["Al", -2.25, -13.53, -2.22], ["Al", 2.26, -13.5, 2.27], ["Al", -4.54, -9.04, -4.43], ["Al", -2.21, -9.04, -2.29], ["Al", -2.24, -11.28, -0.09], ["Al", 2.3, -8.99, 2.29], ["Al", 4.48, -9.04, 4.39], ["Al", -6.75, -9.03, -2.3], ["Al", 2.25, -4.45, 2.25], ["Zr", 6.79, -13.56, -6.77], ["Zr", 2.29, -20.33, -4.52], ["Zr", 6.79, -15.81, -4.5], ["Zr", 9.02, -13.57, -4.52], ["Zr", 0.02, -13.55, -9.04], ["Zr", 2.26, -11.29, -9.03], ["Zr", 4.51, -9.02, -9.02], ["Zr", -2.25, -18.06, -6.77], ["Zr", 0.02, -15.81, -6.78], ["Zr", 2.27, -13.55, -6.77], ["Zr", 4.54, -11.3, -6.77], ["Zr", -0.01, -18.06, -4.5], ["Zr", 2.28, -15.81, -4.51], ["Zr", 4.53, -13.55, -4.51], ["Zr", 6.79, -11.31, -4.52], ["Zr", 0.02, -20.33, -2.24], ["Zr", 2.27, -18.07, -2.24], ["Zr", 4.51, -15.83, -2.23], ["Zr", 6.78, -13.57, -2.26], ["Zr", -4.49, -13.53, -9.02], ["Zr", -2.25, -11.27, -9.01], ["Zr", 0.0, -9.02, -9.03], ["Zr", -4.5, -15.8, -6.77], ["Zr", -2.25, -13.53, -6.76], ["Zr", 0.0, -11.27, -6.74], ["Zr", 2.25, -9.03, -6.76], ["Zr", 4.52, -6.77, -6.76], ["Zr", -2.25, -15.79, -4.5], ["Zr", 0.0, -13.54, -4.5], ["Zr", 2.24, -11.28, -4.5], ["Zr", 4.52, -9.02, -4.51], ["Zr", -2.24, -18.06, -2.25], ["Zr", 0.01, -15.79, -2.24], ["Zr", 2.25, -13.54, -2.24], ["Zr", 4.49, -11.29, -2.24], ["Zr", 0.02, -18.06, 0.01], ["Zr", 2.27, -15.81, 0.02], ["Zr", 4.5, -13.56, 0.02], ["Zr", 6.78, -11.3, 0.02], ["Zr", -4.5, -11.27, -6.74], ["Zr", -2.26, -9.03, -6.73], ["Zr", -0.01, -6.79, -6.76], ["Zr", 2.25, -4.51, -6.76], ["Zr", -4.51, -13.53, -4.51], ["Zr", -2.26, -11.27, -4.49], ["Zr", 2.25, -6.77, -4.5], ["Zr", -4.51, -15.78, -2.24], ["Zr", 0.0, -11.29, -2.23], ["Zr", 2.25, -9.03, -2.24], ["Zr", 4.5, -6.77, -2.24], ["Zr", -2.24, -15.8, 0.0], ["Zr", 0.01, -13.53, 0.01], ["Zr", 2.24, -11.29, 0.02], ["Zr", 4.5, -9.02, 0.01], ["Zr", -2.26, -18.06, 2.27], ["Zr", 0.01, -15.79, 2.27], ["Zr", 4.51, -11.31, 2.27], ["Zr", -6.75, -11.29, -4.49], ["Zr", -2.26, -6.78, -4.5], ["Zr", 0.0, -4.51, -4.5], ["Zr", -4.51, -11.28, -2.25], ["Zr", -0.01, -6.77, -2.25], ["Zr", 2.26, -4.52, -2.25], ["Zr", -4.5, -13.52, -0.01], ["Zr", 0.01, -9.04, 0.02], ["Zr", 2.27, -6.79, 0.01], ["Zr", -4.48, -15.8, 2.26], ["Zr", -2.25, -13.53, 2.25], ["Zr", 0.01, -11.3, 2.25], ["Zr", 4.52, -6.76, 2.25], ["Zr", -2.23, -15.81, 4.52], ["Zr", 0.01, -13.54, 4.51], ["Zr", 2.27, -11.31, 4.52], ["Zr", -4.51, -6.77, -2.26], ["Zr", -2.25, -4.52, -2.24], ["Zr", -0.02, -2.26, -2.25], ["Zr", -6.76, -11.28, 0.0], ["Zr", -4.49, -9.04, -0.03], ["Zr", -2.25, -6.77, -0.01], ["Zr", 0.0, -4.52, -0.01], ["Zr", -4.47, -11.29, 2.22], ["Zr", -2.23, -9.05, 2.24], ["Zr", 0.02, -6.79, 2.25], ["Zr", -4.5, -13.55, 4.51], ["Zr", -2.22, -11.3, 4.51], ["Zr", 0.02, -9.05, 4.49], ["Zr", -9.01, -9.02, -0.01], ["Zr", -6.77, -6.79, -0.02], ["Zr", -4.51, -4.51, -0.01], ["Zr", -2.26, -2.25, 0.0], ["Zr", 6.76, -9.04, 6.76], ["Zr", -6.76, -9.05, 2.24]]}, "run_times": ["relaxations with the learned potential PET-MAD, and not DFT, 4 runs (208 atoms): 28 to 61 s each on 4 vCPUs (AMD EPYC).", "PBEsol relaxation, in VASP, 4 runs (208 atoms): 1,912 to 6,213 s each on 32 vCPUs (AMD EPYC).", "r²SCAN single point with optical matrix elements, in VASP, 6 runs (208 atoms): 1,809 to 3,166 s each on 32 vCPUs (AMD EPYC, Intel Xeon).", "PBEsol single point with optical matrix elements, in VASP, 6 runs (208 atoms): 1,507 to 2,689 s each on 32 vCPUs (AMD EPYC, Intel Xeon).", "LDA single point with optical matrix elements, in VASP, 6 runs (208 atoms): 1,306 to 2,506 s each on 32 vCPUs (AMD EPYC, Intel Xeon)."]}